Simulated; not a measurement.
{"formula": "CaPtGeO6", "space_group": "P-31c", "property": "altermagnetism and spin splitting", "method": {"name": "r²SCAN", "program": "dft", "known_error": "Its classing of a given order agreed with a second analysis for all 137 antiferromagnets in our tests, so it is as sure as the calculated order and structure."}, "notes": ["These values belong to the calculated collinear order, which may well not be the real one, and another order would have others.", "The values leave out spin–orbit coupling.", "The remaining notes are on the crystal's structure and ground state.", "With spin–orbit coupling a gap in r²SCAN is usually too narrow, so it needn't be nearer the real one than the gap without.", "The magnetic orders were compared without spin–orbit coupling, which is strong on Pt, and can change which is lowest.", "r²SCAN can choose the wrong magnetic order, or give one to a crystal that really has none."], "caution": "The crystal's structure or ground state is in some doubt; see the notes after the results.", "structure": {"cell": {"a": 5.067, "c": 10.054}, "sites": [["Ca", "2b", 0, 0, 0], ["Pt", "2c", "1/3", "2/3", 0.25], ["Ge", "2d", "2/3", "1/3", 0.25], ["O", "12i", 0.0089, 0.3682, 0.6469]], "relaxed_in": "r²SCAN", "starting_structure": "a calculated one from the Alexandria database"}, "values": {"is_altermagnet": false, "largest_spin_moment_within_a_sphere_μB": 0.48}, "ground_state": {"method": "r²SCAN", "program": "dft", "energy_above_hull_meV_per_atom": 99, "magnetic_order": "antiferromagnetic"}, "notes_on_the_results": {"notes": ["In the calculated order, spins are parallel out to 5.07 Å, and opposed in all of the Pt–Pt pairs at 5.82 Å and in all at 7.71 Å. The real crystal's pattern can be another.", "It isn't an altermagnet, since an inversion takes one spin's atoms to the other's, which makes the two spins' bands the same at every k-point. None of the orders that were searched is one.", "The remaining notes are on the crystal's structure and ground state.", "Without a U, the gap in r²SCAN of a compound with moments on an open d shell can be several times too narrow.", "By the formula's charges, its Pt has four 5d electrons, and in an octahedron spin–orbit coupling usually leaves such an ion with no moment (J = 0). So the real crystal may well have no moments on Pt, and no order of them. In our tests K₂OsBr₆ and Ba₂YIrO₆ kept their moments even with the coupling, though both are really non-magnetic (Warzanowski et al., doi:10.1103/PhysRevB.108.125120, 2023; and Hammerath et al., arXiv:1707.06027, 2017)."]}}